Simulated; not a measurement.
{"formula": "Fe2CrO4", "space_group": "P4_1", "property": "band gap and magnetic moments under pressure", "method": {"name": "r²SCAN+U (U = 2.5 eV on Fe and 1 eV on Cr), from cells of slightly less and more volume with the shape and atoms relaxed, at 0 K", "program": "dft", "known_error": "In our tests of r²SCAN on nine mostly stiff crystals without moments, the gap's dE/d ln V was on average 1.0 eV from the measured one and its dE/dP 7 meV per GPa, though a soft crystal's error per GPa can be many times that, and those tests say nothing of a magnet's slopes."}, "notes": ["The remaining notes are on the crystal's structure and ground state.", "In our tests on oxides, the gap in r²SCAN with a U missed measured ones by 0.5 eV on average, and was about as often too wide as too narrow.", "r²SCAN+U can choose the wrong magnetic order, or give one to a crystal that really has none.", "With a U, an order of the d orbitals can distort a crystal far more than it really does."], "caution": "Some of these results are doubtful; see the notes after them.", "structure": {"cell": {"a": 5.94, "c": 8.389}, "sites": [["Fe", "4a", 0.0019, 0.242, 0], ["Fe", "4a", 0.2544, 0.2585, 0.3772], ["Cr", "4a", 0.247, 0.4999, 0.7529], ["O", "4a", 0.0079, 0.2697, 0.7482], ["O", "4a", 0.0179, 0.7423, 0.7586], ["O", "4a", 0.2563, 0.5196, 0.5143], ["O", "4a", 0.2673, 0.4894, 0.9889]], "relaxed_in": "r²SCAN+U (U = 2.5 eV on Fe and 1 eV on Cr)", "starting_structure": "a calculated one from the Open Quantum Materials Database"}, "values": {"gap_slope_with_pressure_meV_per_GPa": 1.5, "gap_slope_with_log_volume_eV": -0.3, "least_direct_gap_slope_with_log_volume_eV": 0.61, "log_moment_slope_with_log_volume": 0.22, "hydrostatic_bulk_modulus_GPa": 197}, "ground_state": {"method": "r²SCAN+U", "program": "dft", "energy_above_hull_meV_per_atom": 4, "band_gap_eV": 1.24, "magnetic_order": "ferrimagnetic"}, "notes_on_the_results": {"notes": ["With 2% less and more volume (steps of 0.02 in ln V), and the shape and atoms relaxed, in the same magnetic order, the pressure changes by +4.09 and −3.77 GPa, which is a bulk modulus of 197 GPa. Each 1% of volume changes a by 0.32% and c by 0.37%.", "The r²SCAN+U gap changes by +6 meV when squeezed and by −6 meV when stretched, so dE/d ln V is −0.30 eV and dE/dP is 1.5 meV per GPa.", "The least direct gap changes by −14 meV when squeezed and by +11 meV when stretched, so its dE/d ln V is 0.61 eV and its dE/dP is −3.1 meV per GPa.", "The integral of the spin density's size, which is 1.58 μB per atom, changes by −0.45% when squeezed and by +0.44% when stretched, so d ln m/d ln V is 0.22. The net moment doesn't change.", "A slope of under 1 eV in the volume is within the method's error, so even its sign is unsure.", "The remaining notes are on the crystal's structure and ground state.", "The crystal's structure is within 0.1 Å of space group P4_122.", "The crystal's relaxation began in space group P4_122 with 28 atoms in the primitive cell, and didn't keep that symmetry."]}, "run_times": {"this_property": ["r²SCAN+U relaxation in a fixed cell, 5 runs (28 atoms, 150 k-points, spin-polarised): from 52 s (2 steps) to 5.4 min (5 steps) on 16 vCPUs, summing to 13 min.", "r²SCAN+U single point with band energies, 3 runs (28 atoms, 150 k-points, bands at 17 k-points, spin-polarised): 34 to 63 s each on 16 vCPUs, summing to 2.2 min.", "Together these used 4.0 vCPU-hours."]}}